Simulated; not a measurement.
{"defect": "interstitial H", "place": "6.4 Å into the amorphous SiO₂ from interface 1, orthorhombic HfO₂(100) under amorphous SiO₂", "stack": "orthorhombic HfO₂(100) on amorphous SiO₂", "series": ["interstitial H in a stack of orthorhombic HfO₂(100) on amorphous SiO₂, by its depth at interface 2, orthorhombic HfO₂(100) over amorphous SiO₂"], "model": "The clean cell has 261 atoms and is 11.3 × 11.3 Å in the plane. It repeats 13 Å of orthorhombic HfO₂ and 13 Å of amorphous SiO₂, with no vacuum. The periodic stack has 13 Å of orthorhombic HfO₂(100), at its own lattice, and 13 Å of amorphous SiO₂, with two abrupt interfaces and no hydrogen. The crystal's longest axis is normal to the interfaces, so it is polarised along them, and not across them. The glass was melted and quenched between the crystal's faces, with springs to keep the crystal whole, on the learned potential NEP89, and then annealed on the learned potential PET-MAD, while a restraint kept the layers from polarising along the normal. This one was chosen from 8 that r²SCAN relaxed, by their energies, gaps, built-in fields and odd coordinations. r²SCAN aged it by keeping whichever of 210 local disturbances lowered it, and relaxed its atoms and its period. It is one model of many possible local structures.", "method": "Plane-wave PAW DFT in our DFT code, with waves that fade out about a cutoff of 510 eV and end at 561, the one k-point (¼, ¼, ¼) and 0.01 eV of Gaussian smearing. The meta-GGA r²SCAN and the screened hybrid HSE06 each relaxed all the atoms, at a fixed lattice. The learned potential PET-MAD, which knows no charge, relaxed 70 starts near this site and proposed 26 forms. Rough neutral single points, and then the relaxed states' orbitals, suggested which charges could be stable with the Fermi level between about -0.5 and 7.0 eV on HSE06's scale below. No charge past ±4 was tried, nor past ±2 in a cell that differs from the clean one only by an O atom or an added H. r²SCAN relaxed the likeliest forms, and some that were built by rule, with the charge +1, 0 or −1. In each charge that it held, it also relaxed any new form among the lowest two that another learned potential found from those forms and 32 or more distortions. That search had two rounds, whose starts and forms are counted together, repeats included. The second had more and other distortions, and handed up to twice as many forms to r²SCAN. HSE06 relaxed the lowest of them and further starts, with the charge +1, 0 or −1. Each charge's lowest state was then solved again, in every functional, with a free spin and a search for lower electronic states. A charge counts only if it stays at the defect. Its periodic images are removed by this study's own solution of Komsa and Pasquarello's model, with a Gaussian charge and a fitted dipole between layers of calculated permittivity, lined up at the far atoms. As a check, HSE06 relaxed each state again in a cell of twice the area, without that search. A layer's band edges are calculated apart, in the same functional on a k-mesh, and lined up by the potential at its inner atoms. They are the bulk material's, and lack a thin layer's confinement, though a monolayer's are those of the lone sheet. A crystal's have r²SCAN's shift from spin–orbit coupling, which nothing else has, and a glass's lie in the tails of its bands. No energy has vibrations or temperature.", "known_errors": "Against 10 measured levels of dangling bonds at Si and SiC under SiO₂, HSE06 was 0.58 eV off on average (28% of the gap). That failed our check, as it did no better between like cases than predicting no change. On Si its +1/0 levels were on average 0.31 eV too low (28%), and its 0/−1 levels 0.13 eV too high (12%). On SiC those of a C adatom over a second-layer C, which may not be the measured centre, were 2.01 eV too high (62%). Against 46 measured levels of main-group defects in bulk crystals, placed in the middle of such stacks' channels, HSE06 gave a value for 43, and was 0.13 eV off on average (7% of the gap). That missed our marks, but beat predicting no change between like cases. Against 24 measured levels of transition metals placed likewise, HSE06 was 0.18 eV off on average (13% of the gap). That passed our check. Against 9 measured levels in insulators, which are less surely assigned, HSE06 gave a value for 7, and was 0.54 eV off on average (8% of the insulator's calculated gap), mostly too low. That missed our marks, but beat predicting no change between like cases. Against 36 measured valence offsets at insulators, HSE06 was 0.73 eV off on average (36% of their size), mostly too low. That missed our marks, but beat predicting no change between like cases. HSE06's isotropic hyperfine couplings were a median of 22% from 9 measured ones. That missed our marks, but beat predicting no change between like cases. This stack's HSE06 barrier for holes from orthorhombic HfO₂ into amorphous SiO₂, as a mean over its interfaces, is 0.52 eV (52%) under the median of 2 laboratories' measurements. A 4×4 k-mesh moved r²SCAN's formation energies of seven defects by up to 0.03 eV (about 1%) in a stack on Si that is 12 Å wide, and a Si vacancy's by 0.18 eV (about 5%) in one of 11 Å. The search for forms had one round unless the method says two, and it can miss a lower one, above all in a glass. After one round, a harder search put some charge over 0.1 eV lower in r²SCAN in 18 of 70 random defects, by 0.55 eV on average (19% of those formation energies) and up to 1.3. After two, a third round did so in 8 of 50 others, by 0.47 eV on average (23% of those formation energies) and up to 1.0. A state with fewer than two unpaired electrons had our DFT code's light search for lower electronic states, and its standard one lowered none of 180 such states. In 139 defects, VASP's r²SCAN levels on the same structures differed by 0.02 eV on average (0.8% of the first layer's HSE06 gap).", "notes": ["In HSE06's charge 0 the H is no atom or hydride, but still a proton on an anion, and each electron beyond charge +1 lies on the stack's own atoms beside it.", "The defect may have further levels in its own layer's wider gap, since a charge whose orbital lies in the bands of orthorhombic HfO₂ can't be kept on it here.", "In charge −1 it lies 4.8 Å into the amorphous SiO₂ from interface 2, orthorhombic HfO₂(100) over amorphous SiO₂."], "conventions": "Edges, levels and orbitals count from each functional's own valence edge of orthorhombic HfO₂, where that layer comes nearest to the defect. A formation energy has the Fermi level there, and exchanges atoms with H₂ molecules. Atoms keep their numbers in the clean stack. The near atoms' places count from the defect's centre, with z across the layers. Each is at its periodic image nearest that, so a bond may cross the cell's edge. An IAO charge is an atom's charge in our DFT code's intrinsic atomic orbitals. A distortion includes any shift of whole layers against each other, which so small a cell can exaggerate.", "band_edges_eV": {"HSE06": {"orthorhombic HfO₂": {"valence": 0.0, "conduction": 6.03}, "amorphous SiO₂": {"valence": -0.46, "conduction": 7.01}}, "HISS": {"orthorhombic HfO₂": {"valence": 0.0, "conduction": 6.91}, "amorphous SiO₂": {"valence": -0.49, "conduction": 8.05}}, "TASK": {"orthorhombic HfO₂": {"valence": 0.0, "conduction": 5.81}, "amorphous SiO₂": {"valence": -0.44, "conduction": 8.05}}, "r²SCAN": {"orthorhombic HfO₂": {"valence": 0.0, "conduction": 4.89}, "amorphous SiO₂": {"valence": -0.38, "conduction": 5.98}}, "G₀W₀ from HSE06, in the bulk crystal, on HSE06's scale, with no like correction to the defect's levels": {"known_error": "G₀W₀'s edges aren't shown to be better than the hybrids'. It has no vertex terms or vibrations, its gap of Si is 1.41 eV, or 26% over the 1.12 measured at room temperature, and a start from r²SCAN made seven crystals' gaps 6 to 15% narrower.", "orthorhombic HfO₂": {"valence": -0.82, "conduction": 6.08}}}, "lowest held charges as the Fermi level rises through the gap of orthorhombic HfO₂": {"HSE06": ["+1", "−1"], "HISS": ["+1", "−1"], "TASK": ["+1", "−1"], "r²SCAN": ["+1", "−1"]}, "charge_transition_levels": [{"charges": "+1/0", "eV": {"HSE06": 4.71, "HISS": 5.46, "TASK": 3.81, "r²SCAN": 3.79}, "against orthorhombic HfO₂": {"in the gap": ["HSE06", "HISS", "TASK", "r²SCAN"]}, "in_HSE06": {"both_charges_can_be_the_lowest": false, "note": "The two charges differ in their bonds, so the distortion and any relaxation energy include that rebonding, which may have a barrier.", "from the edges of orthorhombic HfO₂, eV": {"over_valence": 4.71, "under_conduction": 1.32}, "from the edges of amorphous SiO₂, eV": {"over_valence": 5.17}, "at the fixed atoms of charge 0": {"vertical_level_eV": 1.04, "relaxation_energy_eV": 3.67}, "eV in a cell of twice the area": 4.68}}, {"charges": "+1/−1", "eV": {"HSE06": 4.22, "HISS": 4.97, "TASK": 3.57, "r²SCAN": 3.36}, "against orthorhombic HfO₂": {"in the gap": ["HSE06", "HISS", "TASK", "r²SCAN"]}, "in_HSE06": {"both_charges_can_be_the_lowest": true, "mass_weighted_distortion_angstrom_root_u": 9.2, "note": "The two charges differ in their bonds, so the distortion and any relaxation energy include that rebonding, which may have a barrier.", "from the edges of orthorhombic HfO₂, eV": {"over_valence": 4.22, "under_conduction": 1.81}, "from the edges of amorphous SiO₂, eV": {"over_valence": 4.68, "under_conduction": 2.79}, "eV in a cell of twice the area": 4.24}}, {"charges": "0/−1", "eV": {"HSE06": 3.73, "HISS": 4.49, "TASK": 3.32, "r²SCAN": 2.93}, "against orthorhombic HfO₂": {"in the gap": ["HSE06", "HISS", "TASK", "r²SCAN"]}, "in_HSE06": {"both_charges_can_be_the_lowest": false, "mass_weighted_distortion_angstrom_root_u": 11.6, "note": "The two charges differ in their bonds, so the distortion and any relaxation energy include that rebonding, which may have a barrier.", "from the edges of orthorhombic HfO₂, eV": {"over_valence": 3.73}, "from the edges of amorphous SiO₂, eV": {"over_valence": 4.19, "under_conduction": 3.28}, "at the fixed atoms of charge 0": {"vertical_level_eV": 6.03}, "at the fixed atoms of charge −1": {"vertical_level_eV": 0.8, "relaxation_energy_eV": 2.93}, "eV in a cell of twice the area": 3.81}}], "U = E(q+1) + E(q−1) − 2E(q), in eV, by q": {"0": {"HSE06": -0.98, "HISS": -0.97, "TASK": -0.49, "r²SCAN": -0.86}}, "charge_states": [{"charge": "+1", "formation_energy_eV": {"HSE06": -2.43, "HISS": -3.08, "r²SCAN": -1.6}, "in_HSE06": {"net_spin_moment_mu_B": 0, "atoms": [{"atom": "H262", "bonds_angstrom": {"O149": 0.975}, "iao_charge": 0.45}], "new_bonds_angstrom": {"O149–H262": 0.97}, "largest_move_of_a_host_atom_angstrom": {"within 5 Å": 0.14, "beyond": 0.06}, "included_correction_for_periodic_images_eV": 0.17, "near_atoms_angstrom": {"O149": [-0.36, -0.27, -0.63], "H262": [-0.82, 0.3, 0.02], "Si185": [1.11, 0.48, -1.29], "O224": [1.84, 0.96, 0.01], "Si182": [-1.46, -1.3, -1.56], "O209": [1.76, -0.79, -1.98], "O226": [-1.39, 2.12, -1.24], "O194": [0.75, 1.62, -2.35], "O217": [-2.55, 1.59, 0.99], "O148": [-2.06, -2.44, -0.65], "O211": [-2.57, -0.3, -2.06], "O210": [-0.52, -1.81, -2.71], "Si156": [2.41, 2.06, 1.05], "O146": [1.43, 2.12, 2.33], "Si181": [-0.67, 2.38, -2.67], "Si155": [-2.72, 2.41, -0.39], "Si162": [1.04, -1.65, -3.16]}}, "change of HSE06's formation energy in a cell of twice the area, eV": 0.0, "higher_forms_without_the_electronic_search": {"r²SCAN": [{"eV_higher": 0.29, "net_spin_moment_mu_B": 0, "new_bonds_angstrom": {"O234–H262": 0.99}}, {"eV_higher": 0.46, "net_spin_moment_mu_B": 0, "new_bonds_angstrom": {"O224–H262": 1.01}}, {"eV_higher": 0.49, "net_spin_moment_mu_B": 0, "new_bonds_angstrom": {"O228–H262": 0.97}}, {"eV_higher": 0.53, "net_spin_moment_mu_B": 0, "new_bonds_angstrom": {"O221–H262": 0.97}}]}}, {"charge": "0", "formation_energy_eV": {"HSE06": 2.28, "HISS": 2.38, "r²SCAN": 2.2}, "in_HSE06": {"net_spin_moment_mu_B": 1, "atoms": [{"atom": "H262", "bonds_angstrom": {"O149": 0.961}, "iao_charge": 0.41}, {"atom": "Si185", "bonds_angstrom": {"O209": 1.623, "O194": 1.625, "O224": 1.654}, "bond_angles_degrees": [103.5, 110.0, 110.4], "iao_charge": 1.39, "iao_charge_in_the_clean_stack": 1.84}, {"atom": "O149", "bonds_angstrom": {"H262": 0.961, "Si182": 1.607}, "bond_angles_degrees": [126.1], "iao_charge": -0.85, "iao_charge_in_the_clean_stack": -0.92}], "new_bonds_angstrom": {"O149–H262": 0.96}, "broken_bonds_angstrom": {"O149–Si185": 3.62}, "largest_move_of_a_host_atom_angstrom": {"within 5 Å": 1.29, "beyond": 0.23}, "hirshfeld_spins": {"Si185": 0.68}, "hyperfine_couplings_MHz": [{"atom": "Si185", "isotope": "Si-29", "isotropic": -1238.6, "principal_values": [-1360.0, -1178.2, -1177.7]}, {"atom": "O194", "isotope": "O-17", "isotropic": -96.9, "principal_values": [-111.5, -90.1, -89.0]}, {"atom": "O209", "isotope": "O-17", "isotropic": -79.5, "principal_values": [-96.9, -71.2, -70.3]}, {"atom": "O224", "isotope": "O-17", "isotropic": -50.4, "principal_values": [-78.6, -36.8, -35.7]}], "localised_orbitals": [{"eV": 2.21, "spin": "up", "filling": 1.0, "share_on_the_near_atoms": 0.91, "largest_shares": {"Si185": 0.62, "O224": 0.1}}, {"eV": 5.67, "spin": "down", "filling": 0.0, "share_on_the_near_atoms": 0.84, "largest_shares": {"Si185": 0.58}}], "included_correction_for_periodic_images_eV": 0.0, "near_atoms_angstrom": {"H262": [0.0, 0.0, 0.0], "O149": [-0.6, -0.75, 0.02], "O224": [1.66, 1.07, -0.11], "Si182": [-1.35, -1.39, -1.25], "O226": [-1.19, 1.98, -1.23], "Si185": [2.05, 1.01, -1.72], "O209": [1.92, -0.57, -2.08], "O210": [-0.39, -1.75, -2.49], "O211": [-2.46, -0.46, -1.93], "O217": [-2.55, 1.66, 1.05], "Si156": [2.31, 2.04, 1.0], "O194": [0.98, 1.87, -2.59], "O146": [1.37, 2.14, 2.31], "Si155": [-2.56, 2.3, -0.43], "O148": [-2.03, -2.74, -0.69], "Si162": [1.07, -1.51, -3.07], "Si181": [-0.56, 2.38, -2.66]}}, "change of HSE06's formation energy in a cell of twice the area, eV": -0.04, "higher_forms_without_the_electronic_search": {"r²SCAN": [{"eV_higher": 0.07, "net_spin_moment_mu_B": 1}, {"eV_higher": 0.36, "net_spin_moment_mu_B": 1}, {"eV_higher": 0.41, "net_spin_moment_mu_B": 1, "new_bonds_angstrom": {"O149–H262": 0.96}, "broken_bonds_angstrom": {"O149–Si182": 3.34}}, {"eV_higher": 0.65, "net_spin_moment_mu_B": 1, "new_bonds_angstrom": {"O149–H262": 0.98}, "broken_bonds_angstrom": {"O149–Si185": 3.1}}]}}, {"charge": "−1", "formation_energy_eV": {"HSE06": 6.02, "HISS": 6.87, "r²SCAN": 5.13}, "in_HSE06": {"net_spin_moment_mu_B": 0, "atoms": [{"atom": "H262", "bonds_angstrom": {"Si184": 1.491}, "iao_charge": -0.23}], "new_bonds_angstrom": {"Si184–H262": 1.49}, "largest_move_of_a_host_atom_angstrom": {"within 5 Å": 0.84, "beyond": 0.23}, "localised_orbitals": [{"eV": 1.9, "spin": "both", "filling": 1.0, "share_on_the_near_atoms": 0.96, "largest_shares": {"H262": 0.4, "O140": 0.24, "O221": 0.22}}], "included_correction_for_periodic_images_eV": 0.14, "near_atoms_angstrom": {"O149": [-0.21, -0.38, -0.56], "Si185": [1.07, 0.37, -1.23], "O224": [1.99, 0.95, -0.06], "Si182": [-1.26, -1.39, -1.28], "H262": [-1.74, -1.09, 1.73], "O226": [-1.41, 2.07, -1.2], "O194": [0.73, 1.54, -2.31], "O209": [1.83, -0.79, -2.08], "O211": [-2.47, -0.53, -1.86], "O148": [-1.83, -2.59, -0.37], "O217": [-2.53, 1.62, 1.17], "O210": [-0.49, -1.97, -2.58], "Si156": [2.47, 2.04, 1.0], "O146": [1.45, 2.16, 2.26], "Si181": [-0.67, 2.28, -2.6], "Si155": [-2.71, 2.26, -0.29], "Si162": [1.0, -1.7, -3.12], "Si184": [-2.58, -1.65, 2.83]}}, "change of HSE06's formation energy in a cell of twice the area, eV": 0.04, "higher_forms_without_the_electronic_search": {"r²SCAN": [{"eV_higher": 0.33, "net_spin_moment_mu_B": 0, "new_bonds_angstrom": {"Si167–H262": 1.51}}, {"eV_higher": 0.37, "net_spin_moment_mu_B": 0, "new_bonds_angstrom": {"Si182–H262": 1.51}}, {"eV_higher": 0.75, "net_spin_moment_mu_B": 0, "new_bonds_angstrom": {"Si185–H262": 1.51}}, {"eV_higher": 1.23, "net_spin_moment_mu_B": 0, "new_bonds_angstrom": {"O149–H262": 0.98}, "broken_bonds_angstrom": {"O149–Si185": 3.77}}]}}], "agreement_of_the_functionals": {"formation_energies_of_one_sign": "3 of 3"}, "run_times": ["r²SCAN relaxation in our DFT code (261 atoms): 95 s on 16 vCPUs (AMD EPYC).", "search of the defect's forms with the learned potential PET-MAD, 2 runs (262 atoms): 430 to 663 s each on 16 vCPUs (AMD EPYC).", "r²SCAN single point with a search for lower states in our DFT code (261 atoms): 261 s on 16 vCPUs (AMD EPYC).", "r²SCAN rough single points on the proposed forms in our DFT code, 8 runs (262 atoms): 64 to 806 s each on 16 vCPUs (AMD EPYC, AMD EPYC 9755, Intel Xeon, Intel Xeon 6975P-C).", "r²SCAN relaxation in our DFT code, 25 runs (261 to 262 atoms): 14 to 46 s each on one H100.", "relaxations with a learned potential, and not DFT, 6 runs (262 atoms): 6 to 21 s each on one shared H100.", "r²SCAN single point with a search for lower states in our DFT code, 3 runs (262 atoms): 17 to 18 s each on one H100.", "HSE06 relaxation in our DFT code (261 atoms): 481 s on 32 vCPUs (AMD EPYC).", "HSE06 single point with a search for lower states in our DFT code (261 atoms): 63 s on one H200.", "HSE06 relaxation in our DFT code, 7 runs (262 to 523 atoms): 22 to 188 s each on one H100.", "HSE06 single point with a search for lower states in our DFT code, 6 runs (262 atoms): 54 to 207 s each on one H100.", "HISS single point with a search for lower states in our DFT code, 3 runs (262 atoms): 68 to 78 s each on one H100.", "HISS single point with a search for lower states in our DFT code (261 atoms): 75 s on one H200.", "TASK single point with a search for lower states in our DFT code, 3 runs (262 atoms): 18 to 20 s each on one H100.", "TASK single point with a search for lower states in our DFT code (261 atoms): 414 s on 16 vCPUs (AMD EPYC).", "HSE06 relaxation in our DFT code (522 atoms): 42 s on one H200."]}